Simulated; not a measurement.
{"material": "Co(0001) on TiO₂(101) (anatase structure)", "family": "metal films on oxides and halides", "design": {"metal": "Co(0001)", "substrate": "anatase(101)"}, "interface": "Co(0001) on TiO₂(101) (anatase structure)", "metal_structure": "hcp", "model": "A clean film on a clean face, at 0 K. It is strained to a common cell with at least six of its atoms to a layer, and never to a smaller one or a multiple of that, even where the two lattices match, so it usually meets the face at many different sites. The work of adhesion is the work to part them, or twice the metal's surface energy if that is less. The contact angle follows from it by the Young–Dupré equation.", "method": "r²SCAN+rVV10 with PAW at 450 eV, in the DFT code. The learned potential PET-MAD searched for the face's reconstruction and the film's placing, and DFT relaxed the lowest that it found, with the ceramic's lower half held and the film's outer layers rigid. There is no dipole correction. Each material's crystal and surface energy, and an insulator's band edges, were calculated once beforehand, and aren't among this design's timed runs.", "check_against_measurements": {"summary": "The work of adhesion was compared with published wetting, mostly read at second hand (Harding 1970, Ogino 1973, Li 1992, Gladkikh 2015, and others). Nearly all is of liquid drops, whose works were divided by 0.78, the median ratio of the liquids' measured tensions to the calculated surface energies. On 46 pairs, changes were 0.73 J/m² off, against 0.84 for predicting none, but changes of substrate alone were no better than predicting none, and Fe, Co and Ni on silica came out about 1 J/m² too low. So the least change is supported only for a change of metal. A single contact angle, fitted to all pairs, does better, at 0.60. Pairs that reacted in the laboratory were left out, though some are allowed here, such as Ti on MgO. The angle was not scored, and the height and the barrier are unchecked. Three pairs that were found later, on Y₂O₃ and BaTiO₃, were missed by 0.4 to 0.6 J/m², and leave those figures nearly as they are. Only 16 of the listed crystals were compared, so the rest are unchecked, as are films of Sb, Bi and compounds.", "properties": {"work of adhesion": {"bar": "missed, with an error in a change of 0.73 J/m² where at most 0.45 was allowed, and 73% of signs right where 80% were needed", "least_change_taken_as_resolved": "0.8 J/m²"}}, "failed": {"a work of adhesion's change between two substrates": "an error in a change of 0.68 J/m², against a bar of 0.45 and 0.60 for predicting no change"}}, "warnings": ["A barrier below about 1 eV may be no barrier at all, since r²SCAN's Fermi level stops near its own conduction edge, which lies up to 0.8 eV below HSE06's.", "The pair was screened for reactions by a potential with no spin, which can miss this metal's.", "There is no Hubbard U, and no spin unless the metal is a magnet, so electrons that pass to the oxide's cations are poorly described."], "work_of_adhesion_J_per_m2": 1.11, "work_to_part_J_per_m2": 1.11, "work_to_part_before_sides_relax_J_per_m2": 1.96, "work_to_part_by_PET_MAD_J_per_m2": 1.17, "contact_angle_degrees": 124, "metal_surface_energy_J_per_m2": 2.55, "ceramic_surface_energy_mean_of_both_faces_J_per_m2": 0.91, "first_layer_above_highest_ceramic_atom_angstrom": 1.63, "first_layer_to_nearest_ceramic_atom": {"Co–O": {"least_angstrom": 1.89, "mean_angstrom": 2.35}, "Co–Ti": {"least_angstrom": 2.37, "mean_angstrom": 3.02}}, "area_angstrom2": 77.4, "film_principal_strains": [0.0213, -0.0397], "angle_as_laid_between_film_shortest_in_plane_bond_and_face_shortest_repeat_degrees": 0.0, "k_mesh": [4, 3, 1], "electron_barrier_with_HSE06_edges_eV": 0.19, "ceramic_HSE06_gap_on_its_mesh_eV": 3.67, "barrier_range_over_the_middle_atoms_eV": 0.31, "barrier_definition": "The bulk's HSE06 conduction edge, lined up on the electrostatic potential at the slab's middle atoms, less the slab's r²SCAN+rVV10 Fermi level. The range is the span of those atoms' line-ups. That span is between single sites of a thin, relaxed slab, and isn't the mean's error. In 101 test designs the innermost atoms alone moved the mean by at most about 0.25 eV.", "bulk_HSE06_and_r2SCAN_edges_seconds_on_16_CPUs": 140, "structure_relaxed_by_PET_MAD": {"cell_angstrom": [[2.611, 7.086, 0.0], [-10.922, 0.0, 0.0], [0.0, 0.0, 27.876]], "elements": ["O", "O", "O", "O", "Ti", "Ti", "Ti", "Ti", "O", "O", "O", "O", "O", "O", "O", "O", "Ti", "Ti", "Ti", "Ti", "O", "O", "O", "O", "O", "O", "O", "O", "Ti", "Ti", "Ti", "Ti", "O", "O", "O", "O", "O", "O", "O", "O", "Ti", "Ti", "Ti", "Ti", "O", "O", "O", "O", "O", "O", "O", "O", "Ti", "Ti", "Ti", "Ti", "O", "O", "O", "O", "O", "O", "O", "O", "Ti", "Ti", "Ti", "Ti", "O", "O", "O", "O", "Co", "Co", "Co", "Co", "Co", "Co", "Co", "Co", "Co", "Co", "Co", "Co", "Co", "Co", "Co", "Co", "Co", "Co", "Co", "Co", "Co", "Co", "Co", "Co", "Co", "Co", "Co", "Co", "Co", "Co", "Co", "Co", "Co", "Co", "Co", "Co", "Co", "Co", "Co", "Co", "Co", "Co", "Co", "Co", "Co", "Co", "Co", "Co", "Co", "Co", "Co", "Co", "Co", "Co", "Co", "Co", "Co", "Co", "Co", "Co"], "positions_angstrom": [[0.004, 2.01, 5.5], [-5.457, 2.01, 5.5], [1.309, 5.553, 5.5], [-4.152, 5.553, 5.5], [-1.506, 2.567, 6.312], [-6.967, 2.567, 6.312], [-0.201, 6.11, 6.312], [-5.662, 6.11, 6.312], [-2.648, 0.976, 6.119], [-8.109, 0.976, 6.119], [-1.343, 4.519, 6.119], [-6.804, 4.519, 6.119], [-3.347, 3.245, 6.902], [-8.807, 3.245, 6.902], [-2.041, 6.788, 6.902], [-7.502, 6.788, 6.902], [-4.346, 1.602, 6.95], [-9.806, 1.602, 6.95], [-3.04, 5.145, 6.95], [-8.501, 5.145, 6.95], [-0.663, 2.257, 7.853], [-6.124, 2.257, 7.853], [0.642, 5.8, 7.853], [-4.818, 5.8, 7.853], [-4.016, 1.48, 8.957], [-9.477, 1.48, 8.957], [-2.711, 5.023, 8.957], [-8.172, 5.023, 8.957], [-0.24, 2.1, 9.723], [-5.701, 2.1, 9.723], [1.066, 5.643, 9.723], [-4.395, 5.643, 9.723], [-1.241, 0.457, 9.87], [-6.702, 0.457, 9.87], [0.064, 4.0, 9.87], [-5.396, 4.0, 9.87], [-1.984, 2.743, 10.495], [-7.448, 2.751, 10.417], [-0.697, 6.292, 10.432], [-6.147, 6.282, 10.417], [-3.012, 1.106, 10.538], [-8.453, 1.103, 10.494], [-1.704, 4.654, 10.537], [-7.15, 4.646, 10.552], [-4.695, 1.76, 11.34], [-10.162, 1.73, 11.28], [-3.412, 5.246, 11.34], [-8.858, 5.272, 11.318], [-2.702, 0.901, 12.558], [-8.104, 0.974, 12.418], [-1.336, 4.609, 12.557], [-6.798, 4.516, 12.558], [-4.327, 1.576, 13.231], [-9.899, 1.632, 13.16], [-3.011, 5.146, 13.23], [-8.45, 5.122, 13.179], [-4.118, 3.528, 13.406], [-9.575, 3.551, 13.296], [-2.818, 7.072, 13.284], [-8.285, 7.05, 13.296], [-0.666, 2.257, 13.984], [-6.099, 2.172, 14.369], [0.833, 5.728, 14.347], [-4.749, 5.848, 14.369], [-1.639, 0.592, 14.208], [-7.204, 0.641, 14.023], [-0.328, 4.151, 14.206], [-5.756, 4.131, 14.386], [-3.401, 1.237, 14.943], [-8.891, 1.262, 14.683], [-2.086, 4.811, 14.944], [-7.54, 4.786, 14.93], [-2.689, 0.384, 16.498], [-1.743, 2.651, 16.621], [-4.127, 2.202, 16.493], [-6.468, 1.804, 16.309], [-8.895, 1.266, 16.489], [-11.239, 0.767, 16.584], [-0.99, 4.992, 16.496], [-3.265, 4.539, 16.492], [-5.581, 4.067, 16.675], [-8.009, 3.711, 16.462], [-10.357, 3.161, 16.583], [-5.06, -0.15, 16.579], [-4.79, 6.362, 16.313], [-7.198, 5.908, 16.46], [-9.64, 5.563, 16.292], [-1.636, 1.242, 18.458], [-0.746, 3.658, 18.458], [-3.145, 3.169, 18.435], [-5.479, 2.625, 18.441], [-7.829, 2.233, 18.354], [-10.175, 1.736, 18.458], [0.104, 5.996, 18.356], [-2.267, 5.55, 18.478], [-4.568, 5.098, 18.442], [-6.971, 4.578, 18.477], [-9.311, 4.135, 18.4], [-4.023, 0.786, 18.478], [-6.399, 0.344, 18.357], [-8.713, -0.166, 18.351], [-8.463, 6.433, 18.4], [-2.681, 0.316, 20.372], [-1.811, 2.678, 20.372], [-4.169, 2.205, 20.372], [-6.527, 1.733, 20.372], [-8.886, 1.26, 20.372], [-11.244, 0.788, 20.372], [-0.94, 5.04, 20.372], [-3.299, 4.567, 20.372], [-5.657, 4.095, 20.372], [-8.015, 3.622, 20.372], [-10.374, 3.15, 20.372], [-5.039, -0.157, 20.372], [-4.787, 6.457, 20.372], [-7.145, 5.984, 20.372], [-9.504, 5.512, 20.372], [-1.604, 1.261, 22.376], [-0.734, 3.622, 22.376], [-3.093, 3.15, 22.376], [-5.451, 2.678, 22.376], [-7.809, 2.205, 22.376], [-10.168, 1.733, 22.376], [0.136, 5.984, 22.376], [-2.222, 5.512, 22.376], [-4.581, 5.04, 22.376], [-6.939, 4.567, 22.376], [-9.298, 4.095, 22.376], [-3.963, 0.788, 22.376], [-6.321, 0.316, 22.376], [-8.68, -0.157, 22.376], [-8.427, 6.457, 22.376]]}, "structure_relaxed_by_DFT": {"cell_angstrom": [[2.611, 7.086, 0.0], [-10.922, 0.0, 0.0], [0.0, 0.0, 27.876]], "elements": ["O", "O", "O", "O", "Ti", "Ti", "Ti", "Ti", "O", "O", "O", "O", "O", "O", "O", "O", "Ti", "Ti", "Ti", "Ti", "O", "O", "O", "O", "O", "O", "O", "O", "Ti", "Ti", "Ti", "Ti", "O", "O", "O", "O", "O", "O", "O", "O", "Ti", "Ti", "Ti", "Ti", "O", "O", "O", "O", "O", "O", "O", "O", "Ti", "Ti", "Ti", "Ti", "O", "O", "O", "O", "O", "O", "O", "O", "Ti", "Ti", "Ti", "Ti", "O", "O", "O", "O", "Co", "Co", "Co", "Co", "Co", "Co", "Co", "Co", "Co", "Co", "Co", "Co", "Co", "Co", "Co", "Co", "Co", "Co", "Co", "Co", "Co", "Co", "Co", "Co", "Co", "Co", "Co", "Co", "Co", "Co", "Co", "Co", "Co", "Co", "Co", "Co", "Co", "Co", "Co", "Co", "Co", "Co", "Co", "Co", "Co", "Co", "Co", "Co", "Co", "Co", "Co", "Co", "Co", "Co", "Co", "Co", "Co", "Co", "Co", "Co"], "positions_angstrom": [[0.004, 2.01, 5.5], [-5.457, 2.01, 5.5], [1.309, 5.553, 5.5], [-4.152, 5.553, 5.5], [-1.506, 2.567, 6.312], [-6.967, 2.567, 6.312], [-0.201, 6.11, 6.312], [-5.662, 6.11, 6.312], [-2.648, 0.976, 6.119], [-8.109, 0.976, 6.119], [-1.343, 4.519, 6.119], [-6.804, 4.519, 6.119], [-3.347, 3.245, 6.902], [-8.807, 3.245, 6.902], [-2.041, 6.788, 6.902], [-7.502, 6.788, 6.902], [-4.346, 1.602, 6.95], [-9.806, 1.602, 6.95], [-3.04, 5.145, 6.95], [-8.501, 5.145, 6.95], [-0.663, 2.257, 7.853], [-6.124, 2.257, 7.853], [0.642, 5.8, 7.853], [-4.818, 5.8, 7.853], [-4.016, 1.48, 8.957], [-9.477, 1.48, 8.957], [-2.711, 5.023, 8.957], [-8.172, 5.023, 8.957], [-0.24, 2.1, 9.723], [-5.701, 2.1, 9.723], [1.066, 5.643, 9.723], [-4.395, 5.643, 9.723], [-1.241, 0.457, 9.87], [-6.702, 0.457, 9.87], [0.064, 4.0, 9.87], [-5.396, 4.0, 9.87], [-1.993, 2.746, 10.448], [-7.45, 2.749, 10.423], [-0.695, 6.292, 10.442], [-6.148, 6.285, 10.423], [-3.011, 1.11, 10.528], [-8.457, 1.104, 10.5], [-1.706, 4.652, 10.528], [-7.14, 4.643, 10.56], [-4.703, 1.76, 11.34], [-10.169, 1.736, 11.292], [-3.415, 5.257, 11.34], [-8.869, 5.279, 11.315], [-2.676, 0.972, 12.501], [-8.109, 0.976, 12.421], [-1.361, 4.54, 12.5], [-6.808, 4.521, 12.536], [-4.362, 1.611, 13.249], [-9.848, 1.619, 13.187], [-3.056, 5.15, 13.248], [-8.446, 5.126, 13.162], [-4.114, 3.529, 13.465], [-9.566, 3.536, 13.32], [-2.813, 7.074, 13.31], [-8.269, 7.062, 13.317], [-0.656, 2.255, 14.109], [-6.111, 2.198, 14.273], [0.725, 5.771, 14.183], [-4.77, 5.837, 14.274], [-1.677, 0.61, 14.048], [-7.185, 0.636, 14.004], [-0.363, 4.17, 14.054], [-5.799, 4.15, 14.406], [-3.389, 1.132, 14.886], [-8.859, 1.253, 14.708], [-2.004, 4.885, 14.886], [-7.616, 4.823, 14.933], [-2.549, 0.32, 16.598], [-1.624, 2.615, 16.662], [-4.001, 2.178, 16.534], [-6.37, 1.772, 16.456], [-8.732, 1.209, 16.598], [-11.079, 0.732, 16.669], [-0.839, 4.964, 16.6], [-3.149, 4.491, 16.534], [-5.449, 4.025, 16.749], [-7.896, 3.654, 16.582], [-10.207, 3.097, 16.669], [-4.946, -0.185, 16.648], [-4.688, 6.336, 16.459], [-7.071, 5.895, 16.581], [-9.461, 5.503, 16.128], [-1.581, 1.262, 18.58], [-0.712, 3.618, 18.581], [-3.087, 3.154, 18.518], [-5.441, 2.62, 18.574], [-7.788, 2.226, 18.533], [-10.128, 1.724, 18.59], [0.175, 5.977, 18.501], [-2.193, 5.516, 18.554], [-4.532, 5.088, 18.574], [-6.898, 4.558, 18.573], [-9.267, 4.138, 18.505], [-3.938, 0.776, 18.554], [-6.336, 0.328, 18.454], [-8.672, -0.175, 18.533], [-8.428, 6.415, 18.505], [-2.548, 0.275, 20.602], [-1.678, 2.637, 20.602], [-4.036, 2.164, 20.602], [-6.395, 1.692, 20.602], [-8.753, 1.22, 20.602], [-11.112, 0.747, 20.602], [-0.808, 4.999, 20.602], [-3.166, 4.526, 20.602], [-5.525, 4.054, 20.602], [-7.883, 3.582, 20.602], [-10.242, 3.109, 20.602], [-4.907, -0.197, 20.602], [-4.655, 6.416, 20.602], [-7.013, 5.944, 20.602], [-9.371, 5.471, 20.602], [-1.472, 1.22, 22.606], [-0.602, 3.582, 22.606], [-2.96, 3.109, 22.606], [-5.319, 2.637, 22.606], [-7.677, 2.164, 22.606], [-10.035, 1.692, 22.606], [0.268, 5.944, 22.606], [-2.09, 5.471, 22.606], [-4.448, 4.999, 22.606], [-6.807, 4.526, 22.606], [-9.165, 4.054, 22.606], [-3.83, 0.747, 22.606], [-6.189, 0.275, 22.606], [-8.547, -0.197, 22.606], [-8.295, 6.416, 22.606]]}, "run_times": ["search of a film's placings with PET-MAD (132 atoms): 93 s on 16 vCPUs (Intel Xeon).", "r²SCAN+rVV10 relaxation of a slab (132 atoms): 861 s on 60 vCPUs (AMD EPYC).", "r²SCAN+rVV10 relaxation of a slab, 4 runs (60 to 72 atoms): 79 to 3,567 s each on 16 vCPUs (AMD EPYC, Intel Xeon).", "r²SCAN+rVV10 levels of a slab (132 atoms): 336 s on 60 vCPUs (AMD EPYC)."]}